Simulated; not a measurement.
{"formula": "AlP", "space_group": "P6_3/mmc", "property": "Seebeck coefficient against doping and temperature", "of": {"carriers": "electrons"}, "method": {"name": "Boltzmann equation at a constant relaxation time, on r²SCAN's bands with spin–orbit coupling", "program": "The DFT code and BoltzTraP2 26.3.1", "known_error": "In our tests on six undoped semimetals at 300 K, it had the wrong sign in four, and missed the measured coefficients by 9 to 177 μV/K. In later tests with the DFT code on ScAs and WSi₂, whose bands overlap by over 1 eV, it had the right signs, and missed their small coefficients by up to 7 μV/K. Our only test on a doped crystal whose bands overlap by over 0.1 eV in r²SCAN was Cu₃SbSe₄, which is really a semiconductor, and there it missed measured coefficients by up to 340 μV/K."}, "notes": ["Each mass is that of one parabolic band with as many electrons and the same conductivity or Seebeck coefficient. Those are of the electrons alone, and count the undoped crystal's own among them.", "The values without an axis are for grains of all orientations side by side.", "While one sign of carrier conducts, the coefficient depends on how the relaxation time changes with energy, and not on its length. The second set of values has scattering in proportion to the density of states, which in doped crystals missed measurements by more, nearly always falling short, and sometimes had the wrong sign. Among undoped semimetals it had the measured sign in CoSi, NbP, NbAs, TaAs and ScAs, but on r²SCAN's bands not in Fe₂VAl.", "Doping only moves the Fermi level in the static crystal's bands, which is crude at 10²¹ per cm³. Phonon drag and polarons are left out, and whether the crystal can be so doped or so heated isn't calculated."], "caution": "Some of these results are doubtful; see the notes after them.", "structure": {"cell": {"a": 3.598, "c": 5.705}, "sites": [["Al", "2a", 0, 0, 0], ["P", "2c", "1/3", "2/3", 0.25]], "relaxed_in": "r²SCAN", "starting_structure": "a calculated one from the Materials Cloud three-dimensional crystals database, as copied in the data set Massive Atomic Diversity"}, "values": {"seebeck_coefficient_microvolt_per_K": null}, "ground_state": {"method": "r²SCAN", "program": "dft", "energy_above_hull_meV_per_atom": 309, "magnetic_order": "none"}, "notes_on_the_results": {"notes": ["The interpolation puts a band edge 47 meV beyond every calculated level, which is more than our check allows. So the figures are only a guide, and aren't counted as this crystal's values.", "The undoped crystal's own electrons and holes change the coefficient by 10 μV/K or more up to 10²⁰ per cm³ at 300 K, up to 10²¹ at 600 K and up to 10²¹ at 900 K, and the second set's often at heavier doping and lower temperature too. Those values, of which some even have their sign reversed, hang on the overlap, and on giving electrons and holes the same relaxation time. r²SCAN can close a real gap.", "The bands have an overlap of 1.78 eV, against an overlap of 1.78 eV without spin–orbit coupling. A narrow gap or an overlap can change much with the method, and these results with it.", "Within 0.3 eV of their bottom, the conduction bands have minima at K (2 valleys). Valleys with a barrier of under 15 meV between them count as one.", "BoltzTraP2 interpolated the bands from 680 k-points that symmetry leaves distinct, and misses further points in and around the overlap by about 7 meV.", "If the real crystal has a gap, even HSE06 may leave it too narrow or closed, since the structure was relaxed without one, which can move the bonds that set it.", "The undoped values hang on the overlap, and the coefficient above all on the assumption that electrons and holes have the same relaxation time. At 600 and 900 K the two sets disagree even in its sign, so the bands alone don't settle it.", "The highest power factor is sought among the dopings of 10¹⁷ to 10²¹ per cm³ that give the coefficient the carriers' own sign, and leave the Fermi level within 0.5 eV of the overlap. At 600 and 900 K it is still rising at one of those limits. At 300, 600 and 900 K its coefficient is under 100 μV/K in size, so the carriers' own conduction of heat would leave a poor thermoelectric.", "The remaining notes are on the crystal's structure and ground state.", "The crystal lies 309 meV per atom above another structure of this formula, a measured one (COD 9008831) in space group F-43m."]}, "run_times": {"this_property": ["r²SCAN+SOC single point with band energies, 4 runs (4 atoms, 1,152 k-points): from 7 s (bands at 64 k-points) to 14 s (bands at 291 k-points) on 16 vCPUs (AMD EPYC), summing to 37 s.", "BoltzTraP2, band interpolation and Boltzmann transport (4 atoms, 7 bands, 680 irreducible k-points): 83 s on 4 vCPUs (AMD EPYC).", "BoltzTraP2, band interpolation and search for valleys (4 atoms, 7 bands, 680 irreducible k-points): 65 s on 4 vCPUs (AMD EPYC).", "Together these used 20 vCPU-minutes."]}}